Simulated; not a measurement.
{"material": "amorphous Ti₅₁B₃₈Ta₁₁", "family": "amorphous metals", "design": {"base": "Ti", "second": "B", "second_percent": 38, "third": "Ta", "third_percent": 11, "fourth": null, "fourth_percent": 0}, "nominal_atomic_percent": {"B": 38.0, "Ta": 11.0, "Ti": 51.0}, "method": "One cell of this glass, which learned potentials quenched from the melt and DFT then relaxed. One cell's values scatter about the glass's. So fast a quench leaves more disorder than a real glass has, and the composition may really crystallise or unmix. VASP then calculated the cells in r²SCAN at one k-point, without spin. A cell counts as relaxed if no force is over 0.15 eV/Å. For the moduli, our DFT code relaxed the atoms of this cell further, to a tolerance of 0.01 eV/Å, in r²SCAN at one k-point, at VASP's volume and with spin treated as in VASP. No atom moved by more than 0.04 Å. Our DFT code then relaxed the atoms again under each of six strains, at ±1%. A cell gives no moduli if an atom then moves by over 0.15 Å. One k-point is coarse for a metal, so a finer mesh could move the moduli either way. The moduli are Voigt's averages, an upper bound. Neighbours are counted within the mean of their solid-angle shells (but within 0.4 Å of the sum of their covalent radii for a pair of B or P with B, Si, P or Ge), and their means are over the atoms. The mean bond length averages each kind of bond's median. The formation energy is from the elements' crystals and molecules, whose runs had their own cutoff and k-meshes, with no correction.", "check_against_measurements": {"summary": "Against measurements on amorphous metals, this method's mean error, and its root-mean-square error in a change, were: density 3% high and 9% (31 cases); Young's modulus 9% low and 17% (58 cases, and 2 with no value). Over amorphous materials of all sorts, they were 1% high and 2% for 50 bond lengths, and 1% high and 13% for 53 coordination numbers. No formation energy or thermal conductivity was compared. Magnetisations were compared almost only for alloys rich in Fe, Co and Ni. The spins start parallel, so a dilute alloy can keep a moment here and really be no ferromagnet, as Co₄₅Y₅₅ did, with 0.12 T. Moduli for which DFT relaxed the atoms under strain, as here, weren't compared with measurements. In those that were, a learned potential proposed how the atoms shift, which relaxes them less fully, and so gives stiffer values. So this record's method is probably further below measured moduli, on average, than that comparison shows.", "properties": {"density": {"bar": "missed, with an error in a change of 9%, against a bar of 5.5% and 80% for predicting no change", "least_change_taken_as_resolved": "10%"}, "Young's modulus": {"bar": "unchecked", "least_change_taken_as_resolved": "22%"}}}, "atoms_in_the_cell": {"B": 39, "Ta": 11, "Ti": 52}, "density_g_per_cm3": 6.292, "youngs_modulus_gpa": 174.839, "mean_coordination": 11.392, "mean_bond_length_angstrom": 2.6, "formation_energy_ev_per_atom": -0.381, "bulk_modulus_gpa": 158.967, "shear_modulus_gpa": 66.393, "failures": [], "structure_from_the_learned_potential": {"cubic_cell_side_angstrom": 10.923, "positions_angstrom": {"B": [[10.109, 1.492, 7.15], [2.732, 2.146, 1.185], [3.41, 8.439, 4.929], [3.905, 5.895, 8.598], [4.012, 3.115, 4.959], [6.422, 6.371, 5.282], [0.276, 2.471, 3.102], [2.554, 5.887, 3.103], [6.132, 3.473, 1.828], [3.271, 4.682, 4.393], [7.366, 6.635, 9.899], [7.008, 9.594, 1.984], [6.572, 0.388, 2.313], [2.46, 5.732, 7.554], [10.637, 3.077, 6.917], [5.157, 10.751, 8.952], [7.509, 9.24, 6.168], [10.115, 9.133, 7.337], [10.916, 6.904, 5.018], [3.144, 1.687, 5.734], [8.748, 9.248, 2.656], [9.453, 1.896, 10.279], [2.611, 1.708, 7.42], [9.301, 5.814, 7.6], [1.504, 8.253, 0.52], [10.327, 3.387, 10.141], [10.666, 7.881, 10.873], [9.579, 9.292, 10.552], [2.006, 8.782, 5.836], [1.073, 10.704, 3.019], [1.375, 3.117, 1.918], [8.051, 5.515, 8.759], [6.546, 1.741, 1.07], [9.709, 3.172, 3.815], [3.986, 5.201, 10.318], [8.38, 9.199, 7.61], [5.205, 9.13, 8.143], [7.958, 5.728, 4.501], [8.232, 4.013, 4.466]], "Ta": [[0.532, 1.205, 0.81], [8.31, 7.832, 0.854], [6.892, 1.439, 9.578], [7.41, 4.787, 6.579], [4.504, 6.71, 3.761], [8.798, 7.5, 5.876], [4.783, 2.968, 10.88], [0.665, 2.019, 8.729], [4.556, 5.248, 6.408], [5.36, 10.741, 0.417], [10.884, 9.273, 4.725]], "Ti": [[6.757, 7.35, 7.694], [4.978, 2.414, 7.253], [8.885, 3.24, 8.37], [9.236, 10.714, 6.07], [0.797, 9.669, 9.776], [5.261, 8.199, 1.394], [3.445, 9.229, 9.856], [3.065, 1.023, 9.788], [3.403, 7.86, 7.4], [0.505, 1.655, 5.338], [9.867, 0.675, 3.257], [4.756, 1.695, 2.487], [10.054, 4.87, 5.657], [7.776, 3.481, 0.087], [6.685, 10.882, 7.252], [5.953, 5.62, 0.912], [2.677, 10.417, 1.407], [3.876, 10.656, 7.019], [1.063, 10.451, 7.179], [10.781, 9.402, 1.668], [5.951, 4.678, 9.012], [1.896, 6.676, 9.689], [0.403, 4.774, 8.394], [2.148, 6.438, 5.342], [3.095, 3.787, 8.654], [5.53, 8.63, 5.657], [8.289, 4.963, 2.364], [10.048, 3.303, 1.445], [9.534, 5.526, 10.561], [2.38, 1.953, 3.5], [7.122, 9.357, 9.69], [4.872, 9.753, 3.26], [0.855, 4.593, 3.604], [8.378, 2.257, 5.784], [7.513, 10.357, 4.152], [2.624, 10.548, 4.612], [1.671, 3.937, 10.828], [3.246, 6.76, 1.028], [9.396, 0.022, 8.87], [5.12, 7.32, 9.856], [0.546, 7.356, 7.193], [7.681, 2.272, 3.005], [5.34, 1.123, 4.954], [8.475, 0.234, 0.852], [3.595, 4.158, 2.141], [5.945, 4.215, 4.078], [9.793, 7.059, 3.171], [1.915, 8.147, 3.157], [7.09, 7.606, 3.381], [2.03, 3.709, 6.236], [9.366, 7.695, 8.962], [0.664, 6.222, 1.351]]}}, "structure_relaxed_by_dft": {"cubic_cell_side_angstrom": 10.896, "positions_angstrom": {"B": [[10.113, 1.512, 7.137], [2.75, 2.07, 1.163], [3.395, 8.298, 4.909], [3.808, 5.907, 8.607], [3.959, 3.104, 4.858], [6.426, 6.375, 5.276], [0.243, 2.442, 3.059], [2.568, 5.849, 3.066], [6.125, 3.452, 1.829], [3.3, 4.717, 4.394], [7.341, 6.549, 9.913], [7.025, 9.578, 1.948], [6.632, 0.392, 2.242], [2.429, 5.757, 7.531], [10.667, 3.105, 6.932], [5.146, 10.679, 8.991], [7.457, 9.228, 6.088], [10.058, 9.117, 7.275], [10.831, 6.9, 5.04], [3.123, 1.678, 5.724], [8.751, 9.217, 2.64], [9.412, 1.908, 10.254], [2.634, 1.743, 7.432], [9.265, 5.802, 7.59], [1.527, 8.213, 0.546], [10.332, 3.384, 10.121], [10.669, 7.828, 10.824], [9.561, 9.265, 10.521], [1.97, 8.722, 5.827], [1.107, 10.62, 3.077], [1.381, 3.071, 1.911], [8.035, 5.49, 8.746], [6.552, 1.779, 1.065], [9.724, 3.156, 3.849], [3.99, 5.184, 10.236], [8.312, 9.195, 7.585], [5.17, 9.11, 8.138], [7.96, 5.757, 4.483], [8.274, 4.059, 4.411]], "Ta": [[0.483, 1.218, 0.811], [8.272, 7.825, 0.843], [6.838, 1.456, 9.534], [7.411, 4.774, 6.538], [4.537, 6.662, 3.697], [8.783, 7.49, 5.889], [4.75, 2.985, 10.886], [0.682, 2.006, 8.736], [4.555, 5.322, 6.414], [5.355, 10.747, 0.432], [10.836, 9.245, 4.713]], "Ti": [[6.749, 7.32, 7.688], [4.943, 2.535, 7.134], [8.889, 3.237, 8.341], [9.149, 10.741, 6.092], [0.764, 9.668, 9.798], [5.249, 8.167, 1.391], [3.455, 9.185, 9.903], [3.12, 1.032, 9.723], [3.384, 7.879, 7.374], [0.477, 1.686, 5.31], [9.844, 0.641, 3.272], [4.821, 1.672, 2.563], [10.063, 4.857, 5.669], [7.719, 3.546, 0.054], [6.621, 10.829, 7.252], [5.854, 5.578, 0.903], [2.655, 10.405, 1.413], [3.846, 10.71, 7.102], [1.043, 10.387, 7.185], [10.78, 9.349, 1.67], [5.901, 4.665, 8.964], [1.805, 6.669, 9.681], [0.4, 4.768, 8.393], [2.075, 6.42, 5.27], [3.07, 3.783, 8.621], [5.463, 8.633, 5.627], [8.101, 5.018, 2.307], [9.979, 3.343, 1.44], [9.539, 5.542, 10.527], [2.335, 1.829, 3.47], [7.092, 9.359, 9.657], [4.871, 9.733, 3.224], [0.892, 4.497, 3.599], [8.395, 2.288, 5.749], [7.519, 10.355, 4.099], [2.691, 10.469, 4.675], [1.711, 3.878, 10.802], [3.266, 6.68, 0.993], [9.36, 0.033, 8.842], [5.113, 7.29, 9.781], [0.528, 7.325, 7.196], [7.711, 2.303, 3.006], [5.336, 1.067, 5.017], [8.513, 0.22, 0.821], [3.571, 4.046, 2.225], [5.931, 4.163, 4.09], [9.78, 7.037, 3.138], [1.98, 8.141, 3.086], [7.113, 7.665, 3.421], [2.025, 3.712, 6.21], [9.319, 7.683, 8.932], [0.705, 6.163, 1.37]]}}, "run_times": ["tight r²SCAN relaxation in our DFT code, 6 runs (98 to 102 atoms): 15 to 37 s each on 16 vCPUs (AMD EPYC, Intel Xeon).", "r²SCAN relaxations in our DFT code at a strain of each sign, 21 runs (98 to 102 atoms): 40 to 155 s each on 16 vCPUs (AMD EPYC, Intel Xeon)."]}